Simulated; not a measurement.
{"formula": "La3CuSnSe7", "space_group": "P6_3", "property": "point defect", "of": {"defect": "Se vacancy", "site": ["Se", "6c", 0.0858, 0.5702, 0.7452]}, "method": {"name": "HSE06 supercell at one k-point, with the atoms held where r²SCAN+rVV10 left them after a search in PBEsol, and corrected for its size", "program": "VASP 6.6.1, with our DFT code for the band gap and the permittivities, and pydefect 0.10.1 for the correction", "known_error": "Seven anion vacancies' levels were 0.5 eV from measured ones on average."}, "notes": ["Only the nearest neighbours are listed, so longer bonds may be left out.", "The remaining notes are on the crystal's structure and ground state.", "r²SCAN+rVV10 puts Cu's and Ag's filled d levels too high, so such a compound's gap is typically 0.6 to 1.1 eV too narrow, and can close."], "caution": "Some of these results are doubtful; see the notes after them.", "values": {"host_band_gap_eV": 2.18, "stable_charges": null, "transition_levels": [{"charges": "+2/0", "above_valence_band_eV": null, "below_conduction_band_eV": null}]}, "structure": {"cell": {"a": 10.719, "c": 6.313}, "sites": [["La", "6c", 0.1372, 0.3561, 0], ["Cu", "2a", 0, 0, 0.4624], ["Sn", "2b", "1/3", "2/3", 0.5805], ["Se", "2b", "1/3", "2/3", 0.1865], ["Se", "6c", 0.0858, 0.5702, 0.7452], ["Se", "6c", 0.099, 0.2532, 0.475]], "relaxed_in": "r²SCAN+rVV10", "starting_structure": "a calculated one from the Materials Project"}, "ground_state": {"method": "r²SCAN+rVV10", "program": "our DFT code", "energy_above_hull_meV_per_atom": 0, "magnetic_order": "none"}, "notes_on_the_results": {"notes": ["Charges from +2 to 0 were calculated, in a supercell of 48 atoms whose images lie 10.7 Å apart. There, at one mean-value k-point, away from Γ, VASP relaxed ten defect structures with PBEsol, and then, with r²SCAN+rVV10, the best at each charge that the defect held. A relaxation stops, often at its first step in the second functional, once it is predicted to gain under 4 meV more in the first or 8 meV in the second, and that gain is counted. One that runs out of steps may have up to 50 meV left. The size correction (after Kumagai and Oba) uses a static permittivity of 15.6 to 19.4 by axis. Of three sites it is on the one that is lowest at a charge of +2, by 0.47 and 0.48 eV in PBEsol. Its other charges were started only there, and on another site its levels may differ.", "VASP then ran HSE06 on two of the defect's structures and on the perfect cell, with the atoms held. Those are the states that were stable in r²SCAN or might become so, and the hybrid hasn't tested any other charge. The valence-band top is the perfect cell's highest level, moved by r²SCAN's step from its k-point to the true top, and the gap of 2.2 eV is HSE06's by our DFT code. These values leave out spin–orbit coupling, which narrows the ground state's gap by 0.08 eV.", "As the Fermi level rises through the gap, the defect's charge seems to go from +2 to 0. (+2/0) isn't settled: at a charge of +1, the search for a trapped electron found only one that has at most a quarter of its orbital on any one atom, and whose depth this method can't give. Such a carrier can still be a small polaron that one atom shares with its neighbours. By r²SCAN or r²SCAN+rVV10, with the self-interaction taken out, most that we examined had over two thirds of their orbital on seven atoms. Whatever that state's energy, the charges +2 and 0 cross 0.49 eV above the valence-band top and 1.69 eV below the conduction-band bottom. The charge of 0 may not be stable at all, since the state at a charge of +1 may lie lower. No negative state was found to be stable in the gap.", "Counting from the valence-band top, the study from r²SCAN+rVV10's energies, in the same gap, has (+2/0) unsettled at 0.34 eV. Not all of that study's levels are settled.", "At a charge of +2, one Sn atom nearby moves 1.1 Å away from the site, and then has 4 Se at 2.47 to 2.74 Å. At a charge of 0, its nearest Sn (at first 2.54 Å away) moves about 0.55 Å inwards, and its nearest La (at first 3.07 Å away) moves about 0.05 Å outwards.", "No run was made at a negative charge, since the search stops where PBEsol shows no level of the defect's own for more electrons, so such a state isn't ruled out.", "The study in r²SCAN has these doubts, which the hybrid hasn't tested. A separate search, for the crystal's doping limits, found this defect lower, with a formation energy at the valence-band top of 4.30 eV at a charge of −2, though perhaps on another site. So a stable charge or a level may be missing or wrong here."]}, "run_times": {"this_property": ["Our DFT code, r²SCAN single point, 2 runs (24 atoms): 25 s (36 k-points) and 38 s (96 k-points) on 4 vCPUs (Intel Xeon 6975P-C).", "Our DFT code, r²SCAN single point with band energies, 3 runs (24 atoms): from 46 s (45 k-points, bands at 4 k-points) to 82 s (36 k-points, bands at 38 k-points) on 4 vCPUs (AMD EPYC), summing to 3.1 min.", "Our DFT code, HSE06 single point with band energies (24 atoms, 36 k-points, bands at 3 k-points): 8.8 min on 32 vCPUs (AMD EPYC).", "Our DFT code, r²SCAN DFPT Γ-point phonons, permittivity and Born charges with their ground state (24 atoms, 45 k-points, further k-points of its own for the field's response): 54 min on 4 vCPUs (AMD EPYC 7R43).", "pydefect, finite-size charge corrections, 14 runs: 2 to 3 s each on 4 vCPUs, summing to 32 s.", "Its runs, timed or not, include those on the perfect crystal, and the semilocal search for the defect's structures."]}}